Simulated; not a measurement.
{"formula": "TaMnRh6", "space_group": "P4/mmm", "property": "magnetic ground state among collinear orders", "method": {"name": "r²SCAN", "program": "dft", "known_error": "On metals of V to Ni other than oxides and halides in our tests, it told rightly whether a magnet has a net moment or is an antiferromagnet in 82 of 96, made strong magnets' net moments 14% too large on average, and gave moments to 13 of 22 that have no magnetic order. Its competing phases and elements may have used any of our builds. Put on one zero, their energies agreed within 0.13 meV per atom in nine of ten, but about one magnetic run in fifty ended in another state."}, "notes": ["The moments are spins alone, and a site's is that within a sphere whose radius is about 0.4 of its atom's shortest bond.", "A label such as Rh2 counts that element's sites, in the structure's order.", "The values with spin–orbit coupling rest on a further run, with no atom moved and the spins started along c. All the others leave it out.", "Plain r²SCAN's moments in the antiferromagnetic metals that we tested were about right where the measured ones are large, but 1 to 2 μB too high where those are about 2 μB or less. Plain r²SCAN also gives moments, small or large, to many metals that have no magnetic order."], "caution": "Some of these results are doubtful; see the notes after them.", "values": {"magnetic_order": "antiferromagnetic", "kind_of_order_is_decided_in_this_method": true, "net_moment_μB_per_formula_unit": 0.0, "site_moments_μB": {"Mn": [3.86, -3.86], "Rh2": [0.04, -0.04]}, "with_spin_orbit": {"sizes_of_spin_moments_μB": {"Mn": 3.85}}, "without_it_on_the_same_k_points": {"sizes_of_spin_moments_μB": {"Mn": 3.86}}, "list_of_orders": [{"order": "the ground state's order (spins opposed in none of the Mn–Mn pairs at 3.83 Å and half at 5.43 Å)", "energy_meV_per_magnetic_atom": -29}, {"order": "parallel spins", "energy_meV_per_magnetic_atom": 0}, {"order": "spins opposed in none of the Mn–Mn pairs at 3.83 Å and all at 5.43 Å", "energy_meV_per_magnetic_atom": 6.8}, {"order": "spins opposed in all of the Mn–Mn pairs at 3.83 Å and half at 5.43 Å", "energy_meV_per_magnetic_atom": 21}]}, "structure": {"cell": {"a": 5.436, "c": 3.825}, "sites": [["Ta", "1a", 0, 0, 0], ["Mn", "1c", 0.5, 0.5, 0], ["Rh", "2f", 0, 0.5, 0], ["Rh", "4k", 0.251, 0.251, 0.5]], "relaxed_in": "r²SCAN", "starting_structure": "a calculated one from the Alexandria database"}, "ground_state": {"method": "r²SCAN", "program": "dft", "energy_above_hull_meV_per_atom": 7}, "notes_on_the_results": {"notes": ["By their coarse meshes of k-points, the list's energies can be several meV off.", "Spins are parallel out to 3.83 Å, and opposed in half of the Mn–Mn pairs at 5.44 Å and in half at 6.65 Å. The spins form alternating (100) layers, 5.4 Å apart.", "This is the lowest state found from six collinear starts. The list's distances and energies, per Mn, are from rougher runs with fewer k-points, on the structure relaxed from parallel spins. With the two compared states relaxed and with the full k-points, this state lies 26 meV per Mn below parallel spins. The list leaves out further states, from +54 up."]}}